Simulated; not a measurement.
{"formula": "Mg2ZrAu3", "space_group": "P4/mmm", "property": "electric field gradients and quadrupole couplings", "method": {"name": "r²SCAN", "program": "dft", "known_error": "These runs use the DFT code's usual PAW data, as the ground state did."}, "notes": ["The gradients are for atoms at rest. Vzz is the tensor's principal value of largest size. A coupling is the size of eQVzz/h, for the isotope's tabulated quadrupole moment Q (Stone, IAEA, INDC(NDS)-0833, 2021). A site's number counts its element's sites in the structure's order.", "Spin–orbit coupling is left out, which can move the gradients at and beside Au. In our tests it moved some heavy elements' by next to nothing, and Bi's in Bi₂Se₃ by over half.", "The gradients are those of the magnetic state, whose order, uneven filling of the orbitals or slight distortion can give a site a gradient or an asymmetry that the structure's symmetry forbids. Where it makes a site's atoms differ, the largest is given. An NQR line leaves out the hyperfine field of that order, which would split it.", "The remaining notes are on the crystal's structure and ground state.", "r²SCAN can give a metal moments that are too large, or that the real one lacks, and can choose the wrong order."], "caution": "Some of these results are doubtful; see the notes after them.", "values": {"sites": {"Mg": {"Vzz_1e21_V_per_m2": 0.07, "asymmetry": 0.0, "isotope": "25Mg", "quadrupole_coupling_size_MHz": 0.325, "highest_NQR_line_MHz": 0.097}, "Zr": {"Vzz_1e21_V_per_m2": 1.32, "asymmetry": 0.0, "isotope": "91Zr", "quadrupole_coupling_size_MHz": 5.64, "highest_NQR_line_MHz": 1.69}, "Au1": {"Vzz_1e21_V_per_m2": -5.07, "asymmetry": 0.0, "Vzz_axis": "along c", "isotope": "197Au", "quadrupole_coupling_size_MHz": 67.0, "highest_NQR_line_MHz": 33.5}, "Au2": {"Vzz_1e21_V_per_m2": -3.02, "asymmetry": 0.0, "Vzz_axis": "along c", "isotope": "197Au", "quadrupole_coupling_size_MHz": 40.0, "highest_NQR_line_MHz": 20.0}}}, "structure": {"cell": {"a": 3.233, "c": 10.49}, "sites": [["Mg", "2g", 0, 0, 0.3407], ["Zr", "1a", 0, 0, 0], ["Au", "1d", 0.5, 0.5, 0.5], ["Au", "2h", 0.5, 0.5, 0.1798]], "relaxed_in": "r²SCAN", "starting_structure": "a calculated one from the Alexandria database"}, "ground_state": {"method": "r²SCAN", "program": "dft", "energy_above_hull_meV_per_atom": 33, "magnetic_order": "antiferromagnetic", "kind_of_order_is_decided_in_this_method": false}, "notes_on_the_results": {"notes": ["By Löwdin's projections in the DFT code, Au1's d orbitals hold 9.83 electrons, and dxy + dx²−y² − (dxz + dyz)/2 − dz² is 0.00, with z along the axis of Vzz; Au2's d orbitals hold 9.69 electrons, and dxy + dx²−y² − (dxz + dyz)/2 − dz² is +0.01, with z along the axis of Vzz. These counts move charge from anions to cations, so they compare only between sites with like neighbours, and to about 0.03 electron. A positive imbalance makes Vzz more positive, but uneven p orbitals, which aren't counted, often outweigh it.", "The gradient at Au1 and Au2 is less sure than the known error says. Those of linear gold(I) were 11 to 38% too small, and those of square-planar gold(III) up to 1.9 mm/s off, most of all where the measured one is near zero.", "At Mg and Zr, a coarser mesh of k-points may change the gradient by up to a quarter, or by 0.04 × 10²¹ V/m² where it is small.", "The remaining notes are on the crystal's structure and ground state.", "The magnetic order is undecided, since the lowest states are too close to rank with confidence."]}, "run_times": {"this_property": ["r²SCAN single point with electric field gradients, 3 runs (12 atoms, 800 k-points, spin-polarised): 1.7 to 5.0 min each on 4 vCPUs (Intel Xeon), summing to 11 min.", "r²SCAN search for the lowest filling of the orbitals with electric field gradients (12 atoms, 800 k-points, spin-polarised): 12 min on 4 vCPUs (Intel Xeon).", "r²SCAN single point with electric field gradients on a coarser k-mesh as a check (12 atoms, 484 k-points, spin-polarised): 6.8 min on 4 vCPUs (Intel Xeon).", "r²SCAN single point (12 atoms, 512 k-points, spin-polarised): 29 s on 16 vCPUs (AMD EPYC).", "Together these used 2.1 vCPU-hours."]}}